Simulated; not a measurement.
{"formula": "LaFe4Cm3O12", "space_group": "Pm", "property": "magnetic ground state among collinear orders", "method": {"name": "r²SCAN+U (U = 2.5 eV on Fe)", "program": "dft", "known_error": "On oxides and halides with a U in our tests, it told rightly whether a magnet has a net moment or is an antiferromagnet in 158 of 184, missed measured ordered moments by 0.3 μB on average, and gave an order to 10 of 11 that really have none."}, "notes": ["The moments are spins alone, and a site's is that within a sphere whose radius is about 0.4 of its atom's shortest bond.", "A label such as Fe1 counts that element's sites, in the structure's order.", "The values with spin–orbit coupling rest on a further run, with no atom moved and the spins started along c. All the others leave it out.", "Nearly all the compounds of Cm from which the hull is built are copies of like elements' compounds, so a missing competing phase is likelier than usual.", "The fillings of the 5f orbitals in these states weren't compared, so some of the difference between them may not be a coupling of the spins.", "In our tests on oxides, the gap in r²SCAN with a U missed measured ones by 0.5 eV on average, and was about as often too wide as too narrow.", "With spin–orbit coupling a gap in r²SCAN+U is usually too narrow, so it needn't be nearer the real one than the gap without."], "caution": "Some of these results are doubtful; see the notes after them.", "values": {"magnetic_order": "ferrimagnetic", "kind_of_order_is_decided_in_this_method": true, "net_moment_μB_per_formula_unit": 7.0, "magnetisation_T": 0.34, "site_moments_μB": {"Fe1": [3.93, -3.93], "Fe2": [3.93, -3.93], "Cm1": 6.38, "Cm2": 6.39, "Cm3": -6.39}, "with_spin_orbit": {"sizes_of_spin_moments_μB": {"Fe": 3.92, "Cm": 6.21}, "net_spin_moment_μB_per_formula_unit": 6.83}, "without_it_on_the_same_k_points": {"sizes_of_spin_moments_μB": {"Fe": 3.93, "Cm": 6.39}, "net_spin_moment_μB_per_formula_unit": 7.0}, "list_of_orders": [{"order": "the ground state's order (spins opposed in half of the Cm2–Fe1 pairs at 3.18 Å, half of the Cm1–Fe2 pairs at 3.20 Å, all of the Cm2–Cm3 pairs at 3.81 Å, all of the Fe2–Fe2 pairs at 3.88 Å, all of the Fe1–Fe1 pairs at 3.89 Å, all of the Fe1–Fe2 pairs at 3.92 Å and all of the Cm1–Cm3 pairs at 3.96 Å)", "energy_meV_per_magnetic_atom": -145}, {"order": "spins opposed in half of the Cm2–Fe1 pairs at 3.18 Å, half of the Cm1–Fe2 pairs at 3.20 Å, all of the Cm2–Cm3 pairs at 3.81 Å, all of the Fe2–Fe2 pairs at 3.88 Å, all of the Fe1–Fe1 pairs at 3.89 Å, all of the Fe1–Fe2 pairs at 3.92 Å and none of the Cm1–Cm3 pairs at 3.96 Å", "energy_meV_per_magnetic_atom": -143}, {"order": "spins opposed in half of the Cm2–Fe1 pairs at 3.18 Å, half of the Cm1–Fe2 pairs at 3.20 Å, none of the Cm2–Cm3 pairs at 3.81 Å, all of the Fe2–Fe2 pairs at 3.88 Å, all of the Fe1–Fe1 pairs at 3.89 Å, all of the Fe1–Fe2 pairs at 3.92 Å and all of the Cm1–Cm3 pairs at 3.96 Å", "energy_meV_per_magnetic_atom": -143}, {"order": "Cm opposed to Fe (spins opposed in all of the Cm2–Fe1 pairs at 3.18 Å, all of the Cm1–Fe2 pairs at 3.20 Å, none of the Cm2–Cm3 pairs at 3.81 Å, none of the Fe2–Fe2 pairs at 3.88 Å, none of the Fe1–Fe1 pairs at 3.89 Å, none of the Fe1–Fe2 pairs at 3.92 Å and none of the Cm1–Cm3 pairs at 3.96 Å)", "energy_meV_per_magnetic_atom": -37}, {"order": "parallel spins", "energy_meV_per_magnetic_atom": 0}]}, "structure": {"cell": {"a": 5.457, "b": 7.793, "c": 5.619, "beta": 90.14}, "sites": [["La", "1a", 0.0027, 0, 0.0074], ["Fe", "2c", 0.0107, 0.2515, 0.5532], ["Fe", "2c", 0.5135, 0.2521, 0.0508], ["Cm", "1a", 0.5258, 0, 0.4982], ["Cm", "1b", 0.0267, 0.5, 0.1078], ["Cm", "1b", 0.4987, 0.5, 0.6043], ["O", "1a", 0.1057, 0, 0.5708], ["O", "1a", 0.4338, 0, 0.0783], ["O", "1b", 0.6075, 0.5, 0.0213], ["O", "1b", 0.9181, 0.5, 0.5254], ["O", "2c", 0.2162, 0.3004, 0.8465], ["O", "2c", 0.3043, 0.3003, 0.3438], ["O", "2c", 0.7131, 0.2027, 0.7532], ["O", "2c", 0.8035, 0.2063, 0.2606]], "relaxed_in": "r²SCAN+U (U = 2.5 eV on Fe)", "starting_structure": "a guess, made by putting other elements into another crystal's structure, with its cell estimated from like compounds, by learned potentials and a fit to DFT's volumes"}, "ground_state": {"method": "r²SCAN+U", "program": "dft", "energy_above_hull_meV_per_atom": 3}, "notes_on_the_results": {"notes": ["By their coarse meshes of k-points, the list's energies can be several meV off.", "Spins are opposed in half of the Cm2–Fe1 pairs at 3.17 Å and in half of the Cm3–Fe2 pairs at 3.17 Å. The pairs that O bridges at over 140° are Fe–O–Fe at 3.87 Å (149°) and 3.92 Å (149 to 154°), all opposed; and Cm–O–Cm at 5.24 Å (160 to 161°), all parallel.", "This is the lowest state found from 56 collinear starts. The list's distances and energies, per Fe or Cm atom, are from rougher runs with fewer k-points, on the structure relaxed from parallel spins. With the two compared states relaxed and with the full k-points, this state lies 148 meV per Fe or Cm atom below parallel spins. The list leaves out further states, from −141 up."]}}